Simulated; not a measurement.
{"formula": "Rb2SnTeSe2", "space_group": "P-1", "property": "Bader charges", "method": {"name": "r²SCAN+rVV10, with Bader's analysis of the density", "program": "our DFT code", "known_error": "In our tests on over 100 crystals, our DFT code's and VASP's mean charges of an element differed by 0.01 e in the median, and by about 0.3 e at most, in perchlorates, where our DFT code's match a calculation with all the electrons."}, "notes": ["Sites are numbered by element in the order of the structure's list, and are given only where an element's atoms differ by 0.05 e or more.", "A Bader charge is not an oxidation state: in a salt it's usually smaller, and in an alloy it also counts how the atoms share the space.", "Our own script averages the atoms' charges, and gives any maximum of the density on a bond between two like atoms of a non-metal or metalloid to those atoms.", "The values leave out spin–orbit coupling.", "The remaining notes are on the crystal's structure and ground state.", "The gap in r²SCAN+rVV10 is typically 20 to 30% too narrow, by our tests."], "structure": {"cell": {"a": 7.321, "b": 8.022, "c": 9.195, "alpha": 74.8, "beta": 70.49, "gamma": 64.69}, "sites": [["Rb", "2i", 0.0849, 0.2083, 0.1288], ["Rb", "2i", 0.3105, 0.5652, 0.3419], ["Sn", "2i", 0.3679, 0.0575, 0.6906], ["Te", "2i", 0.3913, 0.7828, 0.9333], ["Se", "2i", 0.167, 0.3877, 0.7282], ["Se", "2i", 0.2586, 0.9739, 0.4827]], "relaxed_in": "r²SCAN+rVV10", "starting_structure": "a calculated one from the Open Quantum Materials Database"}, "values": {"mean_charges_e": {"Rb": 0.81, "Sn": 1.12, "Te": -0.83, "Se": -0.96}, "charges_of_unlike_sites_e": {"Se1": -1.02, "Se2": -0.89}, "mean_basin_volumes_Å3": {"Rb": 30.5, "Sn": 22.8, "Te": 55.4, "Se": 44.2}}, "ground_state": {"method": "r²SCAN+rVV10", "program": "our DFT code", "energy_above_hull_meV_per_atom": 5, "magnetic_order": "none"}, "run_times": {"this_property": ["Our DFT code, r²SCAN+rVV10 single point with Bader charges (12 atoms, 100 k-points): 20 s on 16 vCPUs (Intel Xeon)."]}}